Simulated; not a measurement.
{"formula": "K4InCl5", "space_group": "C2/m", "property": "orbital make-up of the electronic states", "method": {"name": "r²SCAN+rVV10, with Löwdin's projections of the states", "program": "our DFT code", "known_error": "In our tests on 61 crystals, our DFT code and VASP agreed within 0.05 eV on a centre and 1 point on a share nine times in ten, but another choice of orbitals often changes a share by 10 to 60% of itself, and typically moves a centre by 0.1 eV, or by 0.3 for an early metal's d and 0.7 for a metal's p."}, "notes": ["Our DFT code projects the states on free atoms' orbitals, made orthogonal by Löwdin's method, and our own script averages over energy, so counts and shares are approximate.", "A shell's centre is the mean energy of the middle 80% of its filled states, over all its element's atoms, and its marks are the means around their 10% and 90% points. Its count includes its share of the bonds, so a formally empty shell has one too.", "Energies are from the valence-band top, and states are counted down to −17 eV. A shell may have gaps between its marks, so its centre is a mean and needn't be a level. Weight in a distant band can pull a mark far out, and the centre too.", "The shares of the highest filled and the lowest empty state are means over any states that are degenerate with them. Those within 0.3 eV can differ, since a flatter band nearby can outweigh that state.", "The rest of the states lies in shells that aren't named, such as most elements' outer s, or in no orbital, as between the atoms. Most metals' empty p shells aren't projected on, so their neighbours' counts and shares take in part of that weight.", "These states are calculated without spin–orbit coupling, which would split In 5p.", "The remaining notes are on the crystal's structure and ground state.", "The gap of a halide in r²SCAN+rVV10 is typically 25 to 35% too narrow, by our tests."], "structure": {"cell": {"a": 14.71, "b": 4.41, "c": 10.861, "beta": 119.71}, "sites": [["K", "4i", 0.2025, 0, 0.7984], ["K", "4i", 0.4024, 0, 0.6025], ["In", "2a", 0, 0, 0], ["Cl", "2c", 0, 0, 0.5], ["Cl", "4i", 0.2013, 0, 0.3047], ["Cl", "4i", 0.396, 0, 0.1024]], "relaxed_in": "r²SCAN+rVV10", "starting_structure": "a calculated one from the Alexandria database"}, "values": {"filled_shells": {"K 3p": {"electrons_per_atom": 6.0, "centre_eV": -12.46, "lower_mark_eV": -12.5, "upper_mark_eV": -12.3}, "In 5s": {"electrons_per_atom": 1.9, "centre_eV": -1.93, "lower_mark_eV": -4.0, "upper_mark_eV": 0.0}, "In 5p": {"electrons_per_atom": 0.8, "centre_eV": null, "lower_mark_eV": null, "upper_mark_eV": -2.2}, "Cl 3p": {"electrons_per_atom": 5.7, "centre_eV": -2.18, "lower_mark_eV": -2.8, "upper_mark_eV": -1.8}}, "shares_within_0.3_eV_of_the_valence_band_top_percent": {"In 5s": 48, "Cl 3p": 47, "the rest": 4}, "shares_within_0.3_eV_of_the_conduction_band_bottom_percent": {"In 5p": 71, "Cl 3p": 10, "the rest": 19}, "shares_of_the_highest_filled_state_percent": {"In 5s": 51, "Cl 3p": 47, "the rest": 2}, "shares_of_the_lowest_empty_state_percent": {"In 5p": 65, "Cl 3p": 5, "the rest": 31}}, "ground_state": {"method": "r²SCAN+rVV10", "program": "our DFT code", "energy_above_hull_meV_per_atom": 33, "magnetic_order": "none"}, "notes_on_the_results": {"notes": ["Part of In 5p lies far down, among the s bands, which pull its lower mark down to −14.5 eV, and can pull its centre too, which comes out at −4.45 eV, so neither is given as a value.", "The highest energy at which K 3p holds most of the states is −12.23 eV, and the next band begins 8.20 eV above that."]}, "run_times": {"this_property": ["Our DFT code, r²SCAN+rVV10 single point with density of states (10 atoms, 6×6×6 k-mesh, 14×14×14 k-mesh for the density of states): 53 s on 16 vCPUs (AMD EPYC)."]}}